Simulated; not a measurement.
{"formula": "Sr2RhPdAl6", "space_group": "R-3m", "property": "Bader charges", "method": {"name": "r²SCAN, with Bader's analysis of the density", "program": "our DFT code", "known_error": "In our tests on over 100 crystals, our DFT code's and VASP's mean charges of an element differed by 0.01 e in the median, and by about 0.3 e at most, in perchlorates, where our DFT code's match a calculation with all the electrons."}, "notes": ["A Bader charge is not an oxidation state: in a salt it's usually smaller, and in an alloy it also counts how the atoms share the space.", "Our own script averages the atoms' charges, and gives any maximum of the density on a bond between two like atoms of a non-metal or metalloid to those atoms.", "Electrons between the atoms, as in an electride, count as an atom's unless the density has a maximum there."], "structure": {"cell": {"a": 6.59, "c": 17.18}, "sites": [["Sr", "6c", 0, 0, 0.2051], ["Rh", "3a", 0, 0, 0], ["Pd", "3b", 0, 0, 0.5], ["Al", "18h", 0.1362, 0.8638, 0.6159]], "relaxed_in": "r²SCAN", "starting_structure": "a calculated one from the Alexandria database"}, "values": {"mean_charges_e": {"Sr": 1.35, "Rh": -4.52, "Pd": -3.67, "Al": 0.92}, "mean_basin_volumes_Å3": {"Sr": 20.9, "Rh": 42.4, "Pd": 40.5, "Al": 15.1}}, "ground_state": {"method": "r²SCAN", "program": "our DFT code", "energy_above_hull_meV_per_atom": 60, "magnetic_order": "none"}, "run_times": {"this_property": ["Our DFT code, r²SCAN single point with Bader charges (10 atoms, 432 k-points): 48 s on 4 vCPUs (AMD EPYC)."]}}